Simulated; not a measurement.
{"material": "amorphous AlN on monolayer MoS₂", "family": "amorphous insulators on monolayer channels", "design": {"channel": "MoS2", "host": "Al", "guest": null, "share": 0.3, "nitrogen": 1}, "what": "one periodic stack of amorphous AlN and monolayer MoS₂, with two interfaces", "formula": "Al79Mo12H8N81OS24", "method": "A stack is periodic, with one perfect trigonal prismatic sheet of 12 formula units between the two faces of a film of the insulator. The film was melted and quenched alone by the learned potential PET-MAD, with every mass set to 25 u, and four hydrogens on each face, which extra anions balance (two H₂O in an oxide). Restraints kept it within 21 Å, the anions apart, and each hydrogen on an anion near its face. That potential, with D3's dispersion, laid the sheet on the film and set the stack's height. Then r²SCAN+rVV10 relaxed its atoms for up to about eight steps at Γ, and r²SCAN at one other k-point lined up the sheet and the film's middle by the potentials at their atoms. The insulator's edges are medians over 6 cells of the glass alone, which PET-MAD quenched and r²SCAN relaxed. They are from PBE0 with 1/ε∞ of exact exchange, in one snapshot of PET-MAD's zero-point and 300 K vibrations. The sheet is cut from the 2H crystal, as r²SCAN+rVV10 relaxes that. Its edges are the free sheet's in HSE06, each moved as spin–orbit coupling moves r²SCAN's. The code is our DFT code, but for the crystal, the spin–orbit shifts and the glass's ε∞, which are VASP's.", "check_against_measurements": {"summary": "This method failed its check, against 20 barriers for holes by photoemission on MoS₂ and WS₂ of one or more layers. A change of insulator was 1.31 eV off (root mean square), where 0.5 was allowed and predicting no change gives 1.28. The values were 1.0 eV off, and the worst, one each of TiO₂ and ZnO, 2.5 eV. Three changes of channel on silica were 0.95 eV off, against 0.57. Six conduction edges by internal photoemission were from 0.4 eV too low to 1.4 eV too high. These figures are from before hydrogen was tethered to the anions in the melt. The channel's gap, which the barrier for electrons subtracts, is unchecked, as are the density, the permittivity and the bonds.", "properties": {}}, "caveats": ["The barriers rest on the dipoles of the film's faces, which the potential and the assumed amount of hydrogen set, and the standard errors leave that out. The potential feels no long-range field, and nothing keeps a film unpolarised. So a stack's barriers are for the film's middle, between faces whose own can differ by 2 eV. An insulator that is grown on a sheet may meet it quite differently, and its screening of the sheet's gap isn't included.", "A stack has a gap if r²SCAN gives it over 0.3 eV at its one k-point. The others are averaged in, and the mean is unsound if they are the majority.", "By our own rule, a cell is partly crystallised if its cations' strongest Bragg peak is over half a perfect crystal's. Glassy ones have 0.15 to 0.4 of it, and some lie between.", "The hybrid's gaps of these glasses can miss those of real films by about 2 eV either way. Silica's is 9.9 eV against a measured 8.9 (Afanas'ev and Stesmans, 2000).", "The quick quench leaves defects in some films, such as molecules of water, or silicon with under four anions."], "this_stack": {"electron_barrier_ev": 1.437, "hole_barrier_ev": 0.113, "r2scan_gap_at_one_k_point_ev": 1.066}, "mean_of_all_stacks": {"electron_barrier_ev": 1.31, "hole_barrier_ev": 0.24, "percent_with_a_gap": 68.75}, "partly_crystallised": false, "strongest_bragg_peak_of_the_cations": 0.299, "closest_pair_across_without_hydrogen": {"atoms": "S–Al", "angstrom": 2.56}, "hydrogens_on_no_anion": 0, "quench_ps": 14.4, "structure_from_learned_potential": {"lattice_angstrom": [[11.0, 0.0, 0.0], [-5.5, 9.526, 0.0], [0.0, 0.0, 26.193]], "sites_fractional": [["Mo", 0.1692, 0.6702, 0.0644], ["S", 0.834, 0.3359, 0.0068], ["S", 0.8326, 0.3374, 0.1239], ["Mo", 0.3356, 0.003, 0.0638], ["S", 0.0023, 0.6685, 0.0046], ["S", 0.0026, 0.6709, 0.1236], ["Mo", 0.1691, 0.1695, 0.063], ["S", 0.8376, 0.8387, 0.0043], ["S", 0.8387, 0.8369, 0.1229], ["Mo", 0.338, 0.5034, 0.0641], ["S", 0.0013, 0.1706, 0.0052], ["S", 0.0043, 0.1693, 0.1238], ["Mo", 0.5038, 0.8382, 0.0636], ["S", 0.1708, 0.5038, 0.0063], ["S", 0.1706, 0.5041, 0.1231], ["Mo", 0.5022, 0.3363, 0.0633], ["S", 0.1697, 0.0029, 0.0041], ["S", 0.1692, 0.0039, 0.123], ["Mo", 0.671, 0.6707, 0.0635], ["S", 0.3363, 0.337, 0.0036], ["S", 0.3355, 0.3339, 0.1222], ["Mo", 0.8366, 0.0041, 0.0647], ["S", 0.504, 0.671, 0.0042], ["S", 0.5069, 0.674, 0.1222], ["Mo", 0.6667, 0.1685, 0.0648], ["S", 0.3358, 0.8361, 0.0048], ["S", 0.3365, 0.8372, 0.1232], ["Mo", 0.8346, 0.5046, 0.0646], ["S", 0.5024, 0.169, 0.0044], ["S", 0.5006, 0.1701, 0.1235], ["Mo", 0.0038, 0.8365, 0.0635], ["S", 0.6702, 0.5039, 0.0042], ["S", 0.6671, 0.5039, 0.1234], ["Mo", 0.0024, 0.336, 0.0656], ["S", 0.6703, 0.0051, 0.0047], ["S", 0.6694, 0.0037, 0.1237], ["Al", 0.8967, 0.3021, 0.3422], ["Al", 0.13, 0.6646, 0.3732], ["N", 0.0114, 0.3779, 0.9068], ["N", 0.7699, 0.5656, 0.5574], ["N", 0.4571, 0.2242, 0.4061], ["Al", 0.3378, 0.4713, 0.5974], ["N", 0.4796, 0.3183, 0.296], ["N", 0.6858, 0.2823, 0.7527], ["N", 0.0364, 0.1499, 0.6526], ["N", 0.5201, 0.9845, 0.816], ["Al", 0.4498, 0.7056, 0.526], ["Al", 0.1517, 0.4251, 0.2398], ["N", 0.6807, 0.7942, 0.8057], ["N", 0.4724, 0.0244, 0.701], ["Al", 0.6446, 0.9717, 0.4666], ["N", 0.0521, 0.3571, 0.4581], ["Al", 0.7814, 0.5896, 0.4814], ["Al", 0.4963, 0.9659, 0.5401], ["N", 0.0068, 0.9217, 0.8332], ["Al", 0.9606, 0.6584, 0.5704], ["Al", 0.6488, 0.7891, 0.5989], ["N", 0.8996, 0.8014, 0.731], ["N", 0.6218, 0.7365, 0.402], ["N", 0.1301, 0.5918, 0.2501], ["N", 0.2182, 0.3702, 0.2993], ["Al", 0.8415, 0.7791, 0.8043], ["Al", 0.103, 0.1771, 0.3094], ["Al", 0.2714, 0.7407, 0.2896], ["Al", 0.0104, 0.5017, 0.467], ["N", 0.4616, 0.6001, 0.7485], ["Al", 0.8047, 0.2654, 0.6114], ["Al", 0.8857, 0.3688, 0.7529], ["N", 0.8475, 0.8615, 0.6062], ["N", 0.858, 0.2718, 0.5414], ["Al", 0.7132, 0.7012, 0.3482], ["N", 0.6875, 0.1497, 0.2491], ["Al", 0.8127, 0.6007, 0.7316], ["N", 0.508, 0.5991, 0.5727], ["N", 0.9352, 0.65, 0.6396], ["N", 0.0669, 0.0184, 0.2656], ["N", 0.7595, 0.0881, 0.635], ["Al", 0.2293, 0.4129, 0.4815], ["N", 0.23, 0.6976, 0.6931], ["N", 0.7835, 0.4306, 0.2607], ["N", 0.8822, 0.8727, 0.3611], ["Al", 0.8284, 0.2564, 0.8711], ["N", 0.5855, 0.5035, 0.4716], ["Al", 0.7166, 0.5489, 0.2784], ["N", 0.4945, 0.9179, 0.4191], ["Al", 0.4899, 0.1206, 0.8566], ["Al", 0.5128, 0.8047, 0.3708], ["Al", 0.7453, 0.5093, 0.6271], ["Al", 0.9777, 0.0588, 0.8682], ["N", 0.9979, 0.4129, 0.6321], ["Al", 0.5255, 0.3942, 0.3635], ["N", 0.5866, 0.6215, 0.2851], ["Al", 0.2833, 0.4891, 0.3523], ["Al", 0.5839, 0.6002, 0.8071], ["N", 0.3134, 0.6707, 0.3534], ["N", 0.9074, 0.402, 0.8214], ["Al", 0.2838, 0.8986, 0.7012], ["Al", 0.6346, 0.2578, 0.2937], ["N", 0.8874, 0.7127, 0.2681], ["N", 0.3478, 0.8046, 0.5169], ["N", 0.721, 0.0072, 0.7438], ["Al", 0.4887, 0.2062, 0.5917], ["N", 0.2072, 0.8702, 0.7692], ["Al", 0.1887, 0.2055, 0.5442], ["Al", 0.9779, 0.6049, 0.2846], ["Al", 0.3309, 0.5539, 0.8039], ["N", 0.3258, 0.4655, 0.2137], ["Al", 0.8112, 0.0029, 0.3591], ["N", 0.1438, 0.6884, 0.4415], ["N", 0.1541, 0.1621, 0.8929], ["N", 0.4367, 0.5107, 0.8539], ["N", 0.4413, 0.8184, 0.2506], ["N", 0.9276, 0.1595, 0.3226], ["Al", 0.692, 0.9682, 0.8168], ["N", 0.6372, 0.9152, 0.3226], ["Al", 0.4124, 0.4425, 0.2694], ["Al", 0.0527, 0.9018, 0.3281], ["Al", 0.5859, 0.4959, 0.5415], ["N", 0.1828, 0.3727, 0.8153], ["N", 0.6528, 0.5128, 0.6878], ["Al", 0.842, 0.1097, 0.2515], ["Al", 0.5525, 0.9942, 0.2814], ["Al", 0.1981, 0.0355, 0.864], ["N", 0.1866, 0.1036, 0.355], ["N", 0.55, 0.7965, 0.662], ["N", 0.8685, 0.7805, 0.48], ["N", 0.3089, 0.956, 0.8798], ["N", 0.6628, 0.3087, 0.6305], ["Al", 0.5901, 0.3014, 0.6967], ["N", 0.9751, 0.4959, 0.351], ["Al", 0.7191, 0.2942, 0.5069], ["O", 0.6099, 0.1041, 0.4937], ["Al", 0.3721, 0.6539, 0.6866], ["N", 0.5526, 0.2978, 0.5313], ["Al", 0.2763, 0.2254, 0.4089], ["Al", 0.9046, 0.0561, 0.6007], ["Al", 0.9315, 0.1797, 0.4876], ["Al", 0.6349, 0.8121, 0.732], ["N", 0.9582, 0.5533, 0.7325], ["N", 0.2764, 0.2626, 0.4785], ["N", 0.715, 0.2531, 0.3625], ["Al", 0.8992, 0.8688, 0.2414], ["Al", 0.8602, 0.1098, 0.6958], ["N", 0.4381, 0.0154, 0.5969], ["Al", 0.8167, 0.8556, 0.4307], ["N", 0.2316, 0.6494, 0.8162], ["N", 0.1356, 0.7834, 0.3221], ["Al", 0.594, 0.0803, 0.7533], ["Al", 0.9483, 0.8913, 0.5359], ["Al", 0.5351, 0.1007, 0.3873], ["N", 0.773, 0.9227, 0.2318], ["Al", 0.0398, 0.4195, 0.5617], ["N", 0.1943, 0.3862, 0.5541], ["Al", 0.4994, 0.5748, 0.434], ["Al", 0.039, 0.5784, 0.6675], ["Al", 0.4694, 0.3053, 0.4722], ["Al", 0.3363, 0.7522, 0.4473], ["Al", 0.9559, 0.8255, 0.6588], ["N", 0.3671, 0.1922, 0.8294], ["N", 0.7358, 0.5696, 0.801], ["Al", 0.3583, 0.1428, 0.3265], ["N", 0.3016, 0.4647, 0.6647], ["Al", 0.165, 0.7563, 0.5101], ["Al", 0.1361, 0.6744, 0.7587], ["Al", 0.6071, 0.7951, 0.2635], ["N", 0.0985, 0.8523, 0.5515], ["Al", 0.0851, 0.4651, 0.8427], ["N", 0.1434, 0.1202, 0.7476], ["N", 0.9937, 0.0844, 0.5353], ["Al", 0.557, 0.982, 0.6488], ["Al", 0.4618, 0.4628, 0.7003], ["N", 0.0484, 0.5775, 0.5354], ["N", 0.7115, 0.5314, 0.3567], ["N", 0.8197, 0.4487, 0.4572], ["N", 0.2932, 0.174, 0.5961], ["Al", 0.0812, 0.2363, 0.7703], ["N", 0.9819, 0.2826, 0.7276], ["Al", 0.3243, 0.8567, 0.8224], ["Al", 0.7299, 0.3944, 0.8199], ["N", 0.3684, 0.6006, 0.4681], ["Al", 0.7997, 0.4419, 0.3859], ["N", 0.3835, 0.4274, 0.3883], ["Al", 0.8242, 0.3193, 0.2215], ["Al", 0.0942, 0.3387, 0.6663], ["Al", 0.2906, 0.3112, 0.8568], ["N", 0.6129, 0.8779, 0.5378], ["Al", 0.0738, 0.9314, 0.7624], ["N", 0.4034, 0.2702, 0.7032], ["N", 0.8383, 0.0951, 0.8564], ["Al", 0.3276, 0.1884, 0.763], ["N", 0.4612, 0.0598, 0.3202], ["N", 0.6621, 0.2631, 0.8724], ["N", 0.8164, 0.0306, 0.4371], ["N", 0.9702, 0.2875, 0.2252], ["Al", 0.2408, 0.9745, 0.5971], ["Al", 0.2042, 0.1381, 0.6665], ["N", 0.1608, 0.9445, 0.6637], ["H", 0.3783, 0.5279, 0.184], ["H", 0.1383, 0.6287, 0.2137], ["H", 0.4158, 0.8147, 0.213], ["H", 0.1496, 0.0389, 0.2424], ["H", 0.0569, 0.3307, 0.9261], ["H", 0.3012, 0.9104, 0.9144], ["H", 0.0009, 0.4413, 0.9325], ["H", 0.4686, 0.5604, 0.8883]]}, "structure_after_r2scan": {"lattice_angstrom": [[11.0, 0.0, 0.0], [-5.5, 9.526, 0.0], [0.0, 0.0, 26.193]], "sites_fractional": [["Mo", 0.1756, 0.6708, 0.0641], ["S", 0.8403, 0.3364, 0.0065], ["S", 0.8395, 0.3381, 0.1245], ["Mo", 0.3429, 0.0051, 0.0636], ["S", 0.0096, 0.6701, 0.0038], ["S", 0.0097, 0.6726, 0.1239], ["Mo", 0.1764, 0.1715, 0.063], ["S", 0.844, 0.8397, 0.0038], ["S", 0.846, 0.8384, 0.1233], ["Mo", 0.3446, 0.504, 0.0642], ["S", 0.0084, 0.1719, 0.0047], ["S", 0.011, 0.1708, 0.1244], ["Mo", 0.5106, 0.8389, 0.0639], ["S", 0.1778, 0.5043, 0.0061], ["S", 0.1767, 0.5039, 0.1236], ["Mo", 0.5093, 0.3375, 0.0629], ["S", 0.1768, 0.005, 0.0036], ["S", 0.1762, 0.0049, 0.1232], ["Mo", 0.6781, 0.6722, 0.0636], ["S", 0.3432, 0.3387, 0.0032], ["S", 0.3431, 0.3357, 0.1229], ["Mo", 0.8433, 0.0053, 0.0644], ["S", 0.5106, 0.6718, 0.0042], ["S", 0.5132, 0.6737, 0.1229], ["Mo", 0.6733, 0.1691, 0.0647], ["S", 0.3428, 0.8371, 0.0045], ["S", 0.3425, 0.8385, 0.1233], ["Mo", 0.8421, 0.5061, 0.0643], ["S", 0.5095, 0.1702, 0.0037], ["S", 0.5072, 0.1711, 0.1239], ["Mo", 0.0106, 0.8381, 0.0631], ["S", 0.6772, 0.5055, 0.0037], ["S", 0.6745, 0.5045, 0.1237], ["Mo", 0.0089, 0.3367, 0.0654], ["S", 0.6766, 0.0053, 0.0044], ["S", 0.6761, 0.0039, 0.1245], ["Al", 0.8956, 0.3007, 0.3438], ["Al", 0.1294, 0.6639, 0.3731], ["N", 0.0139, 0.3789, 0.9064], ["N", 0.7681, 0.5664, 0.5576], ["N", 0.4546, 0.2238, 0.406], ["Al", 0.3343, 0.4633, 0.5976], ["N", 0.4752, 0.3157, 0.2963], ["N", 0.6838, 0.2823, 0.7535], ["N", 0.0338, 0.1494, 0.653], ["N", 0.5196, 0.9852, 0.8162], ["Al", 0.4451, 0.7026, 0.5269], ["Al", 0.15, 0.4235, 0.24], ["N", 0.6795, 0.7941, 0.8061], ["N", 0.4704, 0.025, 0.7012], ["Al", 0.6424, 0.9694, 0.4665], ["N", 0.0503, 0.3567, 0.4566], ["Al", 0.7796, 0.5893, 0.4816], ["Al", 0.4946, 0.965, 0.5402], ["N", 0.0059, 0.9223, 0.8335], ["Al", 0.959, 0.6596, 0.5704], ["Al", 0.6465, 0.7874, 0.5987], ["N", 0.9004, 0.8015, 0.7317], ["N", 0.6188, 0.7361, 0.4025], ["N", 0.1294, 0.5902, 0.2495], ["N", 0.2147, 0.3689, 0.2996], ["Al", 0.8404, 0.78, 0.8041], ["Al", 0.101, 0.1751, 0.3099], ["Al", 0.2705, 0.7387, 0.2895], ["Al", 0.0087, 0.5021, 0.4668], ["N", 0.4616, 0.6024, 0.7483], ["Al", 0.8027, 0.2653, 0.6113], ["Al", 0.8839, 0.3691, 0.7531], ["N", 0.8453, 0.8614, 0.6066], ["N", 0.8566, 0.272, 0.5413], ["Al", 0.7075, 0.6984, 0.3489], ["N", 0.6864, 0.1498, 0.2491], ["Al", 0.8121, 0.6011, 0.7321], ["N", 0.5041, 0.5959, 0.5731], ["N", 0.9342, 0.6507, 0.6396], ["N", 0.0663, 0.0184, 0.2655], ["N", 0.7574, 0.0884, 0.6352], ["Al", 0.2266, 0.4128, 0.4814], ["N", 0.2276, 0.6979, 0.6929], ["N", 0.7814, 0.4307, 0.2605], ["N", 0.8771, 0.8697, 0.3601], ["Al", 0.8287, 0.2571, 0.8713], ["N", 0.5837, 0.503, 0.4717], ["Al", 0.7193, 0.5527, 0.2779], ["N", 0.4914, 0.9169, 0.4193], ["Al", 0.4902, 0.121, 0.8567], ["Al", 0.5103, 0.8043, 0.3709], ["Al", 0.744, 0.5102, 0.6272], ["Al", 0.977, 0.059, 0.8682], ["N", 0.995, 0.4127, 0.6323], ["Al", 0.5228, 0.3932, 0.3633], ["N", 0.5859, 0.621, 0.2847], ["Al", 0.281, 0.4881, 0.3524], ["Al", 0.5837, 0.6006, 0.8073], ["N", 0.3123, 0.6693, 0.3527], ["N", 0.9068, 0.4021, 0.8217], ["Al", 0.282, 0.8984, 0.7009], ["Al", 0.6315, 0.2576, 0.2937], ["N", 0.8918, 0.7143, 0.2675], ["N", 0.3451, 0.8035, 0.5175], ["N", 0.7184, 0.0054, 0.7439], ["Al", 0.4879, 0.2068, 0.5916], ["N", 0.2069, 0.8706, 0.7692], ["Al", 0.1855, 0.2041, 0.5436], ["Al", 0.9787, 0.6047, 0.2847], ["Al", 0.331, 0.5549, 0.8036], ["N", 0.325, 0.4645, 0.2137], ["Al", 0.8086, 0.0012, 0.3584], ["N", 0.1425, 0.6883, 0.4415], ["N", 0.153, 0.1628, 0.8928], ["N", 0.4358, 0.5109, 0.8537], ["N", 0.4404, 0.8181, 0.2503], ["N", 0.9245, 0.1586, 0.3216], ["Al", 0.6913, 0.9683, 0.8168], ["N", 0.6347, 0.9143, 0.3224], ["Al", 0.4112, 0.4403, 0.2695], ["Al", 0.048, 0.8967, 0.3272], ["Al", 0.5842, 0.4948, 0.5415], ["N", 0.1832, 0.3729, 0.8144], ["N", 0.6521, 0.5142, 0.6881], ["Al", 0.8403, 0.1096, 0.2514], ["Al", 0.5507, 0.9941, 0.2814], ["Al", 0.198, 0.0361, 0.864], ["N", 0.184, 0.1029, 0.3556], ["N", 0.5475, 0.7964, 0.6621], ["N", 0.8674, 0.7802, 0.4796], ["N", 0.3085, 0.9566, 0.8801], ["N", 0.6614, 0.3096, 0.6307], ["Al", 0.5897, 0.3032, 0.697], ["N", 0.9738, 0.495, 0.3506], ["Al", 0.717, 0.2932, 0.5064], ["O", 0.6089, 0.1027, 0.4937], ["Al", 0.369, 0.653, 0.6858], ["N", 0.5516, 0.2975, 0.5313], ["Al", 0.274, 0.2258, 0.4092], ["Al", 0.9027, 0.0557, 0.601], ["Al", 0.9291, 0.1797, 0.4874], ["Al", 0.6296, 0.8098, 0.7322], ["N", 0.9571, 0.5537, 0.7326], ["N", 0.2747, 0.2629, 0.4787], ["N", 0.7132, 0.2531, 0.3625], ["Al", 0.8993, 0.8687, 0.2412], ["Al", 0.8576, 0.1089, 0.6958], ["N", 0.4364, 0.0157, 0.597], ["Al", 0.8142, 0.8546, 0.4304], ["N", 0.231, 0.6498, 0.8159], ["N", 0.1352, 0.7824, 0.3219], ["Al", 0.5929, 0.0803, 0.7533], ["Al", 0.9453, 0.8908, 0.5357], ["Al", 0.5341, 0.101, 0.3874], ["N", 0.7722, 0.922, 0.2315], ["Al", 0.0376, 0.4205, 0.5621], ["N", 0.1903, 0.3854, 0.5541], ["Al", 0.4966, 0.5739, 0.4344], ["Al", 0.0367, 0.578, 0.6675], ["Al", 0.4677, 0.3051, 0.4722], ["Al", 0.3345, 0.7517, 0.4479], ["Al", 0.9548, 0.826, 0.6589], ["N", 0.3657, 0.1919, 0.8293], ["N", 0.7356, 0.5702, 0.8014], ["Al", 0.3553, 0.1409, 0.3276], ["N", 0.2985, 0.4629, 0.6649], ["Al", 0.1628, 0.7565, 0.5101], ["Al", 0.135, 0.6749, 0.7584], ["Al", 0.6063, 0.7953, 0.2637], ["N", 0.0966, 0.8531, 0.5516], ["Al", 0.0853, 0.4654, 0.8418], ["N", 0.1427, 0.1199, 0.7471], ["N", 0.9905, 0.0836, 0.5354], ["Al", 0.5554, 0.9822, 0.649], ["Al", 0.4609, 0.4636, 0.7004], ["N", 0.0459, 0.578, 0.5353], ["N", 0.7087, 0.5304, 0.3562], ["N", 0.8177, 0.4484, 0.4571], ["N", 0.2926, 0.1772, 0.5964], ["Al", 0.0799, 0.2358, 0.7697], ["N", 0.9791, 0.282, 0.7276], ["Al", 0.3232, 0.8571, 0.8223], ["Al", 0.7289, 0.3944, 0.8204], ["N", 0.3658, 0.6001, 0.4684], ["Al", 0.7982, 0.4423, 0.3857], ["N", 0.3818, 0.4271, 0.3884], ["Al", 0.8224, 0.3192, 0.2218], ["Al", 0.0911, 0.3382, 0.6662], ["Al", 0.2897, 0.3117, 0.8564], ["N", 0.6098, 0.8752, 0.5379], ["Al", 0.0731, 0.9313, 0.7629], ["N", 0.4027, 0.2716, 0.7036], ["N", 0.838, 0.0954, 0.8565], ["Al", 0.327, 0.1869, 0.7629], ["N", 0.4603, 0.0606, 0.3201], ["N", 0.6621, 0.2635, 0.8736], ["N", 0.8151, 0.0304, 0.4367], ["N", 0.9687, 0.2864, 0.2232], ["Al", 0.2393, 0.9761, 0.5971], ["Al", 0.2011, 0.138, 0.6671], ["N", 0.1599, 0.9454, 0.6636], ["H", 0.3816, 0.5379, 0.1872], ["H", 0.1398, 0.6284, 0.2131], ["H", 0.4141, 0.8146, 0.2129], ["H", 0.1504, 0.0383, 0.2431], ["H", 0.0594, 0.3307, 0.9251], ["H", 0.2996, 0.9097, 0.9144], ["H", 0.0068, 0.4443, 0.9321], ["H", 0.4712, 0.5604, 0.8879]]}, "definitions": "The barrier for holes is the channel's valence edge less the insulator's, and that for electrons is the insulator's conduction edge less the channel's. By our own rule, the glass's valence edge passes over one filled level for every 20 anions, which in oxides usually puts it 0.2 to 0.7 eV under the highest, and with nitrogen can put it further. Its conduction edge passes over up to as many empty levels that are spread over fewer than ten atoms.", "run_times": ["r²SCAN and HSE06 on the channel in our DFT code, 2 runs (3 to 12 atoms): 8 to 30 s each on 16 vCPUs (AMD EPYC, Intel Xeon).", "melt, quench and vibrations of the glass with PET-MAD, 6 runs (142 atoms): 3,089 to 3,964 s each on 4 vCPUs (AMD EPYC).", "r²SCAN relaxation of the glass in our DFT code, 6 runs (142 atoms): 77 to 174 s each on 16 vCPUs (AMD EPYC, Intel Xeon).", "levels of the glass in our DFT code, once with HSE06 and twice with dielectric-dependent PBE0, 6 runs (142 atoms): 147 to 551 s each on 16 vCPUs (AMD EPYC, Intel Xeon).", "melt and quench of the film with PET-MAD, 16 runs (169 atoms): 2,270 to 3,282 s each on 4 vCPUs (AMD EPYC).", "relaxation of the sheet on the film with PET-MAD and D3, 16 runs (205 atoms): 475 to 1,348 s each on 4 vCPUs (AMD EPYC).", "r²SCAN+rVV10 relaxation of the stack in our DFT code, 16 runs (205 atoms): 54 to 188 s each on 16 vCPUs (AMD EPYC, Intel Xeon)."]}